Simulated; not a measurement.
{"formula": "Pt5InTe", "space_group": "P4/mmm", "property": "orbital make-up of the electronic states", "method": {"name": "r²SCAN, with Löwdin's projections of the states", "program": "our DFT code", "known_error": "In our tests on 61 crystals, our DFT code and VASP agreed within 0.05 eV on a centre and 1 point on a share nine times in ten, but another choice of orbitals often changes a share by 10 to 60% of itself, and typically moves a centre by 0.1 eV, or by 0.3 for an early metal's d and 0.7 for a metal's p."}, "notes": ["Our DFT code projects the states on free atoms' orbitals, made orthogonal by Löwdin's method, and our own script averages over energy, so counts and shares are approximate.", "A shell's centre is the mean energy of the middle 80% of its filled states, over all its element's atoms, and its marks are the means around their 10% and 90% points. Its count includes its share of the bonds, so a formally empty shell has one too.", "Energies are from the Fermi level, and states are counted down to −12 eV, or −17 for In 5s, In 5p, Te 5s and Te 5p. A shell may have gaps between its marks, so its centre is a mean and needn't be a level. Weight in a distant band can pull a mark far out, and the centre too.", "Densities of states are of both spins, and are converged to about 5%, except beside narrow peaks and in dips. Those at the Fermi level are averaged over about 0.1 eV, so beside a steep edge they take in its tail.", "The rest of the states lies in shells that aren't named, such as most elements' outer s, or in no orbital, as between the atoms. Most metals' empty p shells aren't projected on, so their neighbours' counts and shares take in part of that weight.", "These states are calculated without spin–orbit coupling, which would split In 5p, Pt 5d and Te 5p."], "structure": {"cell": {"a": 3.998, "c": 7.766}, "sites": [["Pt", "1a", 0, 0, 0], ["Pt", "4i", 0, 0.5, 0.2619], ["In", "1c", 0.5, 0.5, 0], ["Te", "1b", 0, 0, 0.5]], "relaxed_in": "r²SCAN", "starting_structure": "a calculated one from the Alexandria database"}, "values": {"filled_shells": {"Pt 5d": {"electrons_per_atom": 9.0, "centre_eV": -3.45, "lower_mark_eV": -5.9, "upper_mark_eV": -1.4}, "In 5s": {"electrons_per_atom": 1.1, "centre_eV": -7.26, "lower_mark_eV": -9.4, "upper_mark_eV": -1.6}, "In 5p": {"electrons_per_atom": 2.2, "centre_eV": -4.94, "lower_mark_eV": -7.9, "upper_mark_eV": -1.4}, "Te 5s": {"electrons_per_atom": 1.8, "centre_eV": -13.22, "lower_mark_eV": -14.1, "upper_mark_eV": -5.3}, "Te 5p": {"electrons_per_atom": 3.9, "centre_eV": -5.73, "lower_mark_eV": -7.8, "upper_mark_eV": -1.7}}, "states_at_the_fermi_level_per_eV_per_atom": 0.44, "mean_states_per_eV_per_atom_in_ranges_from_the_fermi_level": {"−1.5 to 0 eV": 0.54, "−0.3 to 0 eV": 0.47, "0 to 0.3 eV": 0.47, "0 to 1.5 eV": 0.46}, "shares_at_the_fermi_level_percent": {"Pt 5d": 60, "In 5p": 9, "Te 5p": 7, "Te 5s": 4, "In 5s": 1, "the rest": 18}, "states_at_the_fermi_level_per_eV_per_atom_of_its_element": {"Pt 5d": 0.37, "In 5s": 0.042, "In 5p": 0.28, "Te 5s": 0.13, "Te 5p": 0.21}}, "ground_state": {"method": "r²SCAN", "program": "our DFT code", "energy_above_hull_meV_per_atom": 73, "magnetic_order": "none"}, "notes_on_the_results": {"notes": ["Within 1.5 eV of the Fermi level the density of states, per eV and atom and averaged over about 0.1 eV, is highest (1.11) at the lower end of that range. Within 1.5 eV of the Fermi level it is lowest (0.19) at −0.45 eV."]}, "run_times": {"this_property": ["Our DFT code, r²SCAN single point with density of states (7 atoms, 405 k-points, 2,601-point k-mesh for the density of states): 44 s on 4 vCPUs (AMD EPYC)."]}}